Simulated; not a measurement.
{"formula": "MnNi4In", "space_group": "F-43m", "property": "magnetocrystalline anisotropy and orbital moments", "method": {"name": "r²SCAN with spin–orbit coupling, by second variation with a local stand-in for r²SCAN's exchange–correlation kernel in the spins' response", "program": "dft", "known_error": "We haven't tested its orbital moments against measurements."}, "notes": ["Orbital moments are means over a site's atoms, within atomic spheres, in second variation, and positive where parallel to the atom's spin.", "The finest k-mesh has 512 points, with 54 empty bands and a smearing of 0.1 eV.", "The remaining notes are on the crystal's structure and ground state.", "r²SCAN can give a metal moments that are too large, or that the real one lacks, and can choose the wrong order."], "values": {"anisotropy_constant_MJ_per_m3": null, "spin_magnetisation_T": 0.9, "orbital_moments_μB": {"spins along a": {"Mn": 0.006, "Ni": 0.034}}}, "structure": {"cell": {"a": 6.734}, "sites": [["Mn", "4a", 0, 0, 0], ["Ni", "16e", 0.625, 0.625, 0.625], ["In", "4c", 0.25, 0.25, 0.25]], "relaxed_in": "r²SCAN", "starting_structure": "a calculated one from the Alexandria database"}, "ground_state": {"method": "r²SCAN", "program": "dft", "energy_above_hull_meV_per_atom": 77, "magnetic_order": "ferromagnetic"}, "notes_on_the_results": {"notes": ["Spin–orbit coupling is added to the collinear state by second variation. In r²SCAN the spin moments within atomic spheres are Mn 3.98, Ni 0.54, In −0.04 μB.", "The crystal and its order are cubic, so to second order in the coupling no direction is favoured. The fourth-order constant that is left isn't calculated. In a metal it is usually some hundredths of a MJ/m³, but can be much more where an atom has a large orbital moment."]}, "run_times": {"this_property": ["r²SCAN single point with force-theorem magnetic anisotropy (6 atoms, 8×8×8 k-mesh, spin-polarised): 76 s on 4 vCPUs (Intel Xeon)."]}}